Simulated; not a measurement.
{"material": "amorphous Hf₂Si₂O₅N₂", "defect": "As in place of Si", "method": "These results are calculated by density functional theory, in the hybrid HSE06 unless a key names another functional. The film is modelled by 6 periodic cells, with no surface, which were chosen from 12 for a low energy, a wide gap and few dangling bonds. First the learned potential PET-MAD-S 1.6 quenched them from the melt at about 70 K/ps, with springs to keep hot anions from pairing. r²SCAN then aged each by keeping whichever of over 100 local disturbances lowered it, and r²SCAN+rVV10 relaxed it to zero stress. Plain r²SCAN then relaxed its atoms once more. Each site is a random Si atom of a cell. The film only relaxes about the defect, and isn't melted or annealed with it, so an impurity that was there during growth may be bonded otherwise. Our plane-wave PAW DFT code relaxed each charge at fixed volume and spin, first in r²SCAN (500 eV) from distorted starts and from the neighbouring charges' structures, and then in HSE06 (450 eV) from the best of those, at Γ. Spin–orbit coupling and zero-point motion are left out. Charged cells have Kumagai and Oba's correction, and vertical levels that of Gake et al., both in our own code, with the film's dielectric constants from perturbation theory in r²SCAN, at Γ in one to three of its cells.", "known_error": "In our tests, mostly on vacancies, H and main-group guests in oxides and nitrides, a site's thermodynamic level in HSE06 moved by 0.05 eV in VASP at the same structures (root mean square), by 0.2 in a cell four times as large, and by 0.2 with 60% more starts, which moved a mean of six sites by 0.1. Most hardly moved, and a few by 1 eV or more. Those starts moved HSE06's vertical levels by 0.4 eV, and formation energies in both HSE06 and r²SCAN by 0.2, apart from two sites in Si₃N₄. Where we compared them, HSE06's gaps of such cells lay from about 1.5 eV under measured ones (SiO₂ and AlN) to about 1 over (Nb₂O₅), so whether a level near an edge is in a real film's gap isn't settled.", "check_against_measurements": "We found no measured level of an identified defect in an amorphous nitride. In HSE06, eleven vertical levels in amorphous oxides were 0.9 eV from measured absorption, photoemission and detrapping energies (root mean square), which misses our bar of 0.6, though an absorption also has the attraction that these leave out. The error in a change was 1.2 eV, against 2.1 for predicting none. HSE06's thermodynamic levels in two silicate glasses failed against redox potentials in melts: under 80% of pairs were in order, and changes were worse than predicting none. A melt compensates each charge and these cells don't, and the errors follow the defect's charge, by about 1 eV for each unit.", "definitions": "A level is the Fermi level at which two relaxed charges are equal in energy, whatever barrier lies between them. A vertical level keeps the atoms of its first charge, and has no attraction between electron and hole. Each method's edges are its own highest filled and lowest empty levels of the same cell with nothing added. They can be tail states, and they and the film's own traps can lie on the miscoordinated atoms that a fast quench leaves. U is the level at which a charge gains an electron less that at which it loses one. It is given only at sites where every carrier is on or beside the defect, and the spin on the As changes in both steps with no bond between anions made or broken, so its mean needn't be the difference of the mean levels. A carrier counts as spread if under about half of it lies in a sphere of 15 atoms' volume. So small a cell can't hold a shallow, hydrogen-like state. A state with no unpaired electron is spin-restricted. Each method has its own state of each charge, which is the lowest that it found, except that one with a spread carrier has to be 0.7 eV lower to count, and one with a carrier trapped elsewhere 0.5 eV. Charges that weren't tried can be lower, as the film itself can trap further carriers. A bond is any contact within 0.45 Å of the covalent radii's sum that no third atom bridges at over 80°. Formation energies have the Fermi level at the method's own valence edge, and exchange atoms with black As and Si. They leave out what the glass itself gained, where undoing the defect shows a gain. If the As held all the change, its formal valence would be the charge plus 4.", "charges_tried": ["+1", "0", "−1"], "sites": 6, "levels": [{"charges": "+1/0", "above_valence_edge_in_hse06_ev": {"mean": 2.98, "standard_deviation": 0.58, "sites": 6}, "below_conduction_edge_in_hse06_ev": {"mean": 1.41, "standard_deviation": 0.68, "sites": 6}, "above_valence_edge_by_site_in_hse06_ev": [2.32, 3.15, 2.27, 3.54, 3.01, 3.59], "above_valence_edge_in_r2scan_ev": {"mean": 2.18, "standard_deviation": 0.55, "sites": 6}}, {"charges": "0/−1", "above_valence_edge_in_hse06_ev": {"mean": 1.12, "standard_deviation": 0.32, "sites": 6}, "below_conduction_edge_in_hse06_ev": {"mean": 3.26, "standard_deviation": 0.49, "sites": 6}, "above_valence_edge_by_site_in_hse06_ev": [0.65, 1.3, 1.06, 1.36, 0.87, 1.48], "above_valence_edge_in_r2scan_ev": {"mean": 0.52, "standard_deviation": 0.29, "sites": 6}}, {"charges": "+1/−1", "above_valence_edge_in_hse06_ev": {"mean": 2.05, "standard_deviation": 0.43, "sites": 6}, "below_conduction_edge_in_hse06_ev": {"mean": 2.34, "standard_deviation": 0.57, "sites": 6}, "above_valence_edge_by_site_in_hse06_ev": [1.49, 2.22, 1.66, 2.45, 1.94, 2.53], "above_valence_edge_in_r2scan_ev": {"mean": 1.35, "standard_deviation": 0.41, "sites": 6}}], "vertical_levels": [{"from_charge": "+1", "to_charge": "0", "above_valence_edge_in_hse06_ev": {"mean": 4.12, "sites": 1}, "below_conduction_edge_in_hse06_ev": {"mean": 0.51, "sites": 1}, "above_valence_edge_by_site_in_hse06_ev": [4.12, null, null, null, null, null], "notes_on_hse06": ["At 5 of the 6 sites there is no value, as a carrier lay away from the defect, the orbital nearest the gap wasn't the defect's, the changed state wasn't found on it, or a calculation failed. The mean leaves such sites out."]}, {"from_charge": "0", "to_charge": "+1", "above_valence_edge_in_hse06_ev": {"mean": 0.41, "standard_deviation": 0.61, "sites": 6}, "below_conduction_edge_in_hse06_ev": {"mean": 3.98, "standard_deviation": 0.67, "sites": 6}, "above_valence_edge_by_site_in_hse06_ev": [0.01, 0.55, -0.16, 1.52, 0.48, 0.04], "notes_on_hse06": ["At 1 of the 6 sites it lies within the valence band."]}, {"from_charge": "0", "to_charge": "−1", "above_valence_edge_in_hse06_ev": {"mean": 3.21, "standard_deviation": 0.56, "sites": 6}, "below_conduction_edge_in_hse06_ev": {"mean": 1.18, "standard_deviation": 0.62, "sites": 6}, "above_valence_edge_by_site_in_hse06_ev": [2.56, 3.16, 3.04, 4.14, 3.52, 2.83]}, {"from_charge": "−1", "to_charge": "0", "above_valence_edge_in_hse06_ev": {"mean": 0.22, "standard_deviation": 0.22, "sites": 3}, "below_conduction_edge_in_hse06_ev": {"mean": 4.18, "standard_deviation": 0.41, "sites": 3}, "above_valence_edge_by_site_in_hse06_ev": [null, null, null, 0.28, -0.02, 0.4], "notes_on_hse06": ["At 3 of the 6 sites there is no value, as a carrier lay away from the defect, the orbital nearest the gap wasn't the defect's, the changed state wasn't found on it, or a calculation failed. The mean leaves such sites out.", "At 1 of the 6 sites it lies within the valence band."]}], "u_by_charge_in_hse06_ev": {"0": {"mean": -1.86, "standard_deviation": 0.38, "sites": 6}}, "states_in_hse06": [{"charge": "+1", "sites_where_it_is_the_lowest_of_the_charges_tried_somewhere_in_the_gap": 6, "sites_by_unpaired_electrons": {"0": 6}, "bonds_of_the_added_As": {"O": {"mean_number": 2.7, "mean_length_angstrom": 1.73}, "N": {"mean_number": 1.5, "mean_length_angstrom": 1.73}}, "formation_energy_in_r2scan_ev": {"mean": 3.77, "standard_deviation": 0.59, "sites": 6}}, {"charge": "0", "sites_by_where_its_carriers_lie": {"on or beside the defect": 6}, "sites_where_it_is_the_lowest_of_the_charges_tried_somewhere_in_the_gap": 0, "sites_by_unpaired_electrons": {"1": 6}, "sites_by_element_with_most_spin": {"As": 5, "N": 1}, "spin_on_the_added_As_where_the_state_has_unpaired_electrons": {"mean": 0.35, "standard_deviation": 0.05, "sites": 6}, "bonds_of_the_added_As": {"O": {"mean_number": 2.5, "mean_length_angstrom": 1.86}, "N": {"mean_number": 1.5, "mean_length_angstrom": 1.84}}, "formation_energy_in_r2scan_ev": {"mean": 5.96, "standard_deviation": 0.27, "sites": 6}}, {"charge": "−1", "sites_by_where_its_carriers_lie": {"on or beside the defect": 6}, "sites_where_it_is_the_lowest_of_the_charges_tried_somewhere_in_the_gap": 6, "sites_by_unpaired_electrons": {"0": 6}, "bonds_of_the_added_As": {"O": {"mean_number": 1.7, "mean_length_angstrom": 1.82}, "N": {"mean_number": 1.3, "mean_length_angstrom": 1.83}, "Hf": {"mean_number": 0.3, "mean_length_angstrom": 3.14}}, "formation_energy_in_r2scan_ev": {"mean": 6.48, "standard_deviation": 0.32, "sites": 6}}], "film": {"cells": 6, "atoms_in_a_cell": {"Hf": 20, "N": 20, "O": 50, "Si": 20}, "atoms_of_all_its_cells_by_number_of_bonds_in_r2scan": {"Hf": {"4": 2, "5": 24, "6": 61, "7": 29, "8": 3, "9": 1}, "N": {"3": 69, "4": 50, "5": 1}, "O": {"2": 114, "3": 172, "4": 14}, "Si": {"4": 116, "5": 4}}, "density_in_r2scan_rvv10_g_per_cm3": 6.23, "static_dielectric_constant_in_r2scan": 11.96, "electronic_dielectric_constant_in_r2scan": 3.82, "gap_in_hse06_ev": 4.39, "gap_in_r2scan_ev": 3.43, "cells_found_to_trap_one_hole_stably_with_nothing_added_in_hse06": "6 of 6", "level_of_that_hole_above_valence_edge_in_hse06_ev": {"mean": 0.72, "standard_deviation": 0.17, "sites": 6}, "cells_found_to_trap_one_electron_stably_with_nothing_added_in_hse06": "6 of 6", "level_of_that_electron_above_valence_edge_in_hse06_ev": {"mean": 3.81, "standard_deviation": 0.25, "sites": 6}}, "run_times": ["a batch of r²SCAN relaxations in our DFT code, 77 runs (110 atoms): 11 to 986 s each on 16 vCPUs (AMD EPYC).", "a batch of HSE06 relaxations in our DFT code, 33 runs (110 atoms): 49 to 358 s each on 16 vCPUs (AMD EPYC).", "a batch of HSE06 single points in our DFT code, 6 runs (110 atoms): 94 to 4,694 s each on 16 vCPUs (AMD EPYC)."]}